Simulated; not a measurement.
{"formula": "NiZn2", "space_group": "Pnma", "property": "relaxed structure and formation energy", "method": {"name": "r²SCAN", "program": "dft", "known_error": "On alloys and other crystals with few anions or none in our tests, it missed measured formation enthalpies by 0.05 eV per atom and volumes by 1.5% on average. Its competing phases and elements may have used any of our builds. Put on one zero, their energies agreed within 0.13 meV per atom in nine of ten, but about one magnetic run in fifty ended in another state."}, "notes": ["A learned potential took the relaxation's first steps, and DFT finished it. No distortion of lower symmetry was looked for, except any that an order of spins or orbitals brings, so the crystal may be unstable against one.", "The hull is built from a list of measured and predicted phases of these elements, in the same method. Most of those were relaxed by a learned potential and then loosely by DFT, which in a few left the potential's cell as it was.", "In our tests the cohesive energies of 22 transition metals missed by 0.4 eV per atom on average, and a compound carries its elements' errors in proportion.", "The states at the Fermi level are averaged over about 0.1 eV.", "A label such as Zn1 counts that element's sites, in the structure's order.", "The formation energy is relative to ferromagnetic fcc Ni and hcp Zn."], "structure": {"cell": {"a": 4.678, "b": 4.123, "c": 7.63}, "sites": [["Ni", "4c", 0.1602, 0.25, 0.1549], ["Zn", "4c", 0.1381, 0.25, 0.8217], ["Zn", "4c", 0.1611, 0.25, 0.4805]], "relaxed_in": "r²SCAN", "before_relaxation": {"source": "a calculated one from the Alexandria database", "space_group": "Pnma", "cell": {"a": 4.752, "b": 4.183, "c": 7.765}, "sites": [["Ni", "4c", 0.1615, 0.25, 0.1551], ["Zn", "4c", 0.1357, 0.25, 0.8218], ["Zn", "4c", 0.162, 0.25, 0.48]]}}, "values": {"formation_energy_eV_per_atom": -0.194, "energy_above_hull_meV_per_atom": 27, "cohesive_energy_eV_per_atom": 2.73, "band_gap_eV": 0.0, "states_at_fermi_level_per_eV_per_atom": 0.29, "unenhanced_sommerfeld_coefficient_mJ_per_K2_per_mol_of_atoms": 0.68, "density_g_per_cm3": 8.55, "volume_Å3_per_atom": 12.26, "magnetic_order": "none", "dimensions_of_bonding": 3, "is_polar": false, "nearest_neighbours_Å": {"Ni–Zn": 2.48}, "neighbours": {"Ni": "10 Zn at 2.48 to 2.60 Å and 2 Ni at 2.75 Å [anticuboctahedron]", "Zn1": "5 Ni (2 at 2.50, 1 at 2.54 and 2 at 2.60 Å) and 7 Zn at 2.57 to 2.87 Å [anticuboctahedron]", "Zn2": "5 Ni at 2.48 to 2.59 Å and 7 Zn at 2.57 to 2.87 Å [anticuboctahedron]"}, "lowest_mixture_of_other_formulas": [{"formula": "Ni16Zn53", "space_group": "Cmce", "share_of_atoms": 0.622, "formation_energy_eV_per_atom": -0.201, "structure_is_from": "the Materials Project"}, {"formula": "NiZn", "space_group": "P4/mmm", "share_of_atoms": 0.378, "formation_energy_eV_per_atom": -0.254, "structure_is_from": "the Materials Project"}], "energy_above_that_mixture_meV_per_atom": 27}, "notes_on_the_results": {"notes": ["Another structure of this formula, one built by analogy with a form of PdZn₂, in space group Cmm2, lies 6 meV per atom above the crystal.", "No lower state came from starting with parallel spins."]}, "run_times": {"relaxation_and_ground_state": ["The learned potential PET-OMat, first guess at the structure, which DFT may not use (12 atoms): 9 s on 4 vCPUs (AMD EPYC).", "r²SCAN single point, 5 runs (12 atoms): from 20 s to 51 s (both of those: 224 k-points, spin-polarised, light settings) on 4 vCPUs (Intel Xeon), summing to 2.6 min.", "r²SCAN relaxation, 2 runs (12 atoms): 17 s (576 k-points, 4 steps) and 20 s (252 k-points, 6 steps) on 16 vCPUs (Intel Xeon).", "r²SCAN single point with band energies (12 atoms, 320 k-points, bands at 254 k-points): 21 s on 16 vCPUs (Intel Xeon).", "Together these used 27 vCPU-minutes."]}}